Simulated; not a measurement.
{"formula": "Sc2CrPd9", "space_group": "P4/mmm", "property": "magnetic ground state among collinear orders", "method": {"name": "r²SCAN", "program": "dft", "known_error": "On metals of V to Ni other than oxides and halides in our tests, it told rightly whether a magnet has a net moment or is an antiferromagnet in 82 of 96, made strong magnets' net moments 14% too large on average, and gave moments to 13 of 22 that have no magnetic order. Its competing phases and elements may have used any of our builds. Put on one zero, their energies agreed within 0.13 meV per atom in nine of ten, but about one magnetic run in fifty ended in another state."}, "notes": ["The moments are spins alone, and a site's is that within a sphere whose radius is about 0.4 of its atom's shortest bond.", "r²SCAN puts the magnetic metals Cr, Fe and Co too low in energy beside many of their compounds, so one that has been made can seem unstable, most of all where that element is among its competing phases.", "Plain r²SCAN's moments in the antiferromagnetic metals that we tested were about right where the measured ones are large, but 1 to 2 μB too high where those are about 2 μB or less. Plain r²SCAN also gives moments, small or large, to many metals that have no magnetic order."], "caution": "Some of these results are doubtful; see the notes after them.", "structure": {"cell": {"a": 3.946, "c": 11.874}, "sites": [["Sc", "2g", 0, 0, 0.3317], ["Cr", "1a", 0, 0, 0], ["Pd", "1c", 0.5, 0.5, 0], ["Pd", "2e", 0, 0.5, 0.5], ["Pd", "2h", 0.5, 0.5, 0.3314], ["Pd", "4i", 0, 0.5, 0.1629]], "relaxed_in": "r²SCAN", "starting_structure": "a calculated one from the Alexandria database"}, "values": {"magnetic_order": "antiferromagnetic", "kind_of_order_is_decided_in_this_method": true, "net_moment_μB_per_formula_unit": 0.0, "site_moments_μB": {"Sc": [0.04, -0.04], "Cr": [3.46, -3.46]}, "list_of_orders": [{"order": "the ground state's order (spins opposed in all of the Cr–Cr pairs at 3.95 Å and all at 11.87 Å)", "energy_meV_per_magnetic_atom": -65}, {"order": "spins opposed in all of the Cr–Cr pairs at 3.95 Å and none at 11.87 Å", "energy_meV_per_magnetic_atom": -60}, {"order": "spins opposed in half of the Cr–Cr pairs at 3.95 Å and all at 11.87 Å", "energy_meV_per_magnetic_atom": -10.4}, {"order": "spins opposed in half of the Cr–Cr pairs at 3.95 Å and none at 11.87 Å", "energy_meV_per_magnetic_atom": -7.5}, {"order": "parallel spins", "energy_meV_per_magnetic_atom": 0}]}, "ground_state": {"method": "r²SCAN", "program": "dft", "energy_above_hull_meV_per_atom": 9}, "notes_on_the_results": {"notes": ["By their coarse meshes of k-points, the list's energies can be several meV off.", "Spins are opposed in all of the Cr–Cr pairs at 3.95 Å and in none at 5.58 Å. The spins form alternating (111) layers, 2.7 Å apart.", "This is the lowest state found from six collinear starts. The list's distances and energies, per Cr, are from rougher runs with fewer k-points, on the structure relaxed from parallel spins. With the two compared states relaxed and with the full k-points, this state lies 70 meV per Cr below parallel spins. The list leaves out further states, from −1.6 up."]}}